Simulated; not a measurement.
{"formula": "BaSrIrGe", "space_group": "R3m", "property": "Mössbauer parameters", "of": {"nucleus": "193Ir"}, "method": {"name": "r²SCAN+rVV10", "program": "dft", "known_error": "These runs use's own PAW data, which differ from the ground state's."}, "notes": ["Spin–orbit coupling is left out, which can move the gradients at and beside Ir. In our tests it moved some heavy elements' by next to nothing, and Bi's in Bi₂Se₃ by over half."], "structure": {"cell": {"a": 4.309, "c": 25.719}, "sites": [["Ba", "3a", 0, 0, 0], ["Sr", "3a", 0, 0, 0.1651], ["Ir", "3a", 0, 0, 0.7514], ["Ge", "3a", 0, 0, 0.4196]], "relaxed_in": "r²SCAN+rVV10", "starting_structure": "a calculated one from the Alexandria database"}, "values": {"sites": {"Ir": {"isomer_shift_mm_per_s": 0.83, "quadrupole_splitting_mm_per_s": 4.48, "Vzz_1e21_V_per_m2": 29.0, "asymmetry": 0, "Vzz_axis": "along c"}}}, "ground_state": {"method": "r²SCAN+rVV10", "program": "dft", "energy_above_hull_meV_per_atom": 81, "magnetic_order": "none"}, "notes_on_the_results": {"notes": ["The parameters are for atoms at rest. Velocities are for the γ ray of 73 keV. The splitting has the sign of eQVzz, for the ground level's tabulated quadrupole moment Q of +751 mb (Stone, IAEA, INDC(NDS)-0833, 2021).", "By Löwdin's projections in the DFT code, Ir's d orbitals hold 8.16 electrons, and dxy + dx²−y² − (dxz + dyz)/2 − dz² is −0.09, with z along the axis of Vzz. These counts move charge from anions to cations, so they compare only between sites with like neighbours, and to about 0.03 electron. A positive imbalance makes Vzz more positive, but uneven p orbitals, which aren't counted, often outweigh it.", "The isomer shift is against Ir metal, from the density at the nucleus by a straight line that is fitted to the measured shifts of 7 sites. So few sites make the known error itself unsure, and five of them are complex ions, which we calculated in salts of our own choice."]}, "run_times": {"this_property": ["r²SCAN+rVV10 single point with electric field gradients (4 atoms, 8,788 k-points): 3.5 min on 4 vCPUs (Intel Xeon).", "r²SCAN+rVV10 single point with electric field gradients on a coarser k-mesh as a check (4 atoms, 3,200 k-points): 39 s on 4 vCPUs (Intel Xeon).", "r²SCAN+rVV10 single point (4 atoms, 1,728 k-points): 51 s on 4 vCPUs (Intel Xeon).", "Together these used 20 vCPU-minutes."]}}